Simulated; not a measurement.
{"formula": "C15H10BF2N3O2", "space_group": "P-1", "property": "Bader charges", "method": {"name": "r²SCAN+rVV10, with Bader's analysis of the density", "program": "our DFT code", "known_error": "In our tests on over 100 crystals, our DFT code's and VASP's mean charges of an element differed by 0.01 e in the median, and by about 0.3 e at most, in perchlorates, where our DFT code's match a calculation with all the electrons."}, "notes": ["Sites are numbered by element in the order of the structure's list, and are given only where an element's atoms differ by 0.05 e or more.", "A Bader charge is not an oxidation state: in a salt it's usually smaller, and in an alloy it also counts how the atoms share the space.", "Our own script averages the atoms' charges, and gives any maximum of the density on a bond between two like atoms of a non-metal or metalloid to those atoms."], "caution": "The crystal's structure or ground state is in some doubt; see the notes after the results.", "structure": {"cell": {"a": 7.862, "b": 7.844, "c": 10.808, "alpha": 87.73, "beta": 83.81, "gamma": 73.02}, "sites": [["C", "2i", 0.0088, 0.0076, 0.2473], ["C", "2i", 0.044, 0.1942, 0.4216], ["C", "2i", 0.0438, 0.5764, 0.1429], ["C", "2i", 0.0634, 0.825, 0.2208], ["C", "2i", 0.1185, 0.0809, 0.3203], ["C", "2i", 0.1522, 0.2621, 0.4867], ["C", "2i", 0.1427, 0.8804, 0.8017], ["C", "2i", 0.1928, 0.5284, 0.2107], ["C", "2i", 0.2058, 0.6838, 0.2606], ["C", "2i", 0.217, 0.6936, 0.7961], ["C", "2i", 0.3029, 0.0362, 0.2857], ["C", "2i", 0.3343, 0.2154, 0.4495], ["C", "2i", 0.3537, 0.6476, 0.8731], ["C", "2i", 0.3619, 0.8066, 0.9239], ["C", "2i", 0.4117, 0.1026, 0.3502], ["H", "2i", 0.0108, 0.5087, 0.9065], ["H", "2i", 0.098, 0.7727, 0.5496], ["H", "2i", 0.0968, 0.3493, 0.5654], ["H", "2i", 0.1749, 0.6046, 0.7413], ["H", "2i", 0.2795, 0.3949, 0.2199], ["H", "2i", 0.3035, 0.6957, 0.3199], ["H", "2i", 0.361, 0.9517, 0.2065], ["H", "2i", 0.4381, 0.5153, 0.8905], ["H", "2i", 0.4523, 0.8258, 0.9873], ["H", "2i", 0.4459, 0.9307, 0.676], ["B", "2i", 0.208, 0.1451, 0.9073], ["O", "2i", 0.3814, 0.4015, 0.5943], ["O", "2i", 0.3879, 0.7696, 0.513], ["N", "2i", 0.0336, 0.247, 0.8516], ["N", "2i", 0.2367, 0.9459, 0.881], ["N", "2i", 0.4502, 0.288, 0.5149], ["F", "2i", 0.1954, 0.1752, 0.0343], ["F", "2i", 0.3505, 0.2013, 0.8489]], "relaxed_in": "r²SCAN+rVV10", "starting_structure": "a measured one from the Crystallography Open Database"}, "values": {"mean_charges_e": {"C": 0.12, "H": 0.11, "B": 2.43, "O": -0.49, "N": -0.9, "F": -0.86}, "charges_of_unlike_sites_e": {"C1": 0.03, "C2": -0.01, "C3": 0.47, "C4": 0.4, "C5": 0.0, "C6": 0.01, "C7": 0.4, "C8": -0.03, "C9": -0.06, "C10": -0.03, "C11": 0.01, "C12": 0.21, "C13": -0.02, "C14": 0.46, "C15": 0.01, "N1": -1.54, "N2": -1.54, "N3": 0.37}, "mean_basin_volumes_Å3": {"C": 10.6, "H": 5.9, "B": 1.2, "O": 16.1, "N": 10.8, "F": 16.4}}, "ground_state": {"method": "r²SCAN+rVV10", "program": "our DFT code", "energy_above_hull_meV_per_atom": 343, "magnetic_order": "none"}, "notes_on_the_results": {"notes": ["The remaining notes are on the crystal's structure and ground state.", "Its volume ends 7% smaller than in the measured structure from which it began. The calculation leaves out thermal and zero-point expansion.", "In our tests on crystals of molecules, so narrow a gap in r²SCAN+rVV10 was typically 25 to 40% narrower than HSE06's, which may itself be too narrow."]}, "run_times": {"this_property": ["Our DFT code, r²SCAN+rVV10 single point with Bader charges (66 atoms, 64 k-points): 64 s on 16 vCPUs (Intel Xeon)."]}}